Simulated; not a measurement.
{"material": "amorphous Si₇₁Li₂₉ oxide", "nominal_atomic_percent": {"Li": 11.31, "O": 61.01, "Si": 27.68}, "how_its_cells_were_made": "The learned potential PET-MAD-S 1.6 cooled 6 melts of about 100 atoms (starting temperature 4100 to 4400 K) at 110 to 120 K/ps, with its pressure corrected to DFT's, to 45% of their starting temperature, and then to 300 K in a few ps. VASP, in r²SCAN+rVV10 without spin, then relaxed each glass's atoms and volume at 0 K. Springs kept the hot anions from pairing. So fast a quench leaves more disorder than a real glass has, and the composition may really crystallise or unmix.", "cell": "Number 6 of 6. One cell's values scatter about the glass's.", "atoms_in_the_cell": {"Li": 12, "O": 62, "Si": 28}, "structure": {"method": "A learned potential's quench, last relaxed in r²SCAN+rVV10 by our DFT code.", "cubic_cell_side_angstrom": 10.943, "positions_angstrom": {"Li": [[10.29, 2.99, 4.26], [0.87, 5.62, 2.41], [4.03, 10.79, 3.19], [6.4, 10.48, 5.5], [3.92, 0.14, 5.73], [9.51, 7.23, 3.94], [4.5, 0.97, 0.51], [8.04, 7.45, 9.71], [9.63, 10.22, 4.78], [6.22, 2.35, 6.99], [1.05, 7.98, 3.22], [1.75, 1.04, 3.63]], "O": [[6.37, 7.74, 0.71], [6.28, 5.72, 7.42], [2.54, 8.57, 9.02], [0.9, 10.61, 8.49], [7.13, 9.66, 2.65], [5.7, 0.41, 7.05], [8.17, 7.34, 2.47], [2.28, 10.66, 2.43], [8.09, 9.85, 5.83], [10.13, 4.38, 5.84], [10.08, 9.09, 7.32], [9.62, 1.11, 8.13], [3.36, 3.29, 6.66], [3.58, 4.38, 4.23], [0.14, 3.95, 2.84], [7.89, 7.75, 7.6], [10.08, 1.08, 4.03], [2.32, 6.52, 2.98], [5.57, 2.7, 0.29], [9.5, 0.01, 10.51], [5.52, 3.0, 5.31], [2.73, 2.95, 9.19], [1.53, 5.48, 5.24], [3.32, 1.64, 4.56], [7.97, 10.08, 8.57], [6.57, 5.85, 9.79], [0.87, 9.82, 0.27], [5.56, 7.61, 3.21], [1.13, 1.97, 7.26], [4.57, 9.62, 4.68], [8.12, 1.07, 2.03], [6.1, 7.8, 5.74], [1.69, 3.23, 0.76], [5.37, 0.46, 1.94], [3.79, 6.94, 5.08], [10.25, 3.98, 0.26], [1.6, 8.88, 6.61], [8.05, 3.42, 4.57], [4.27, 7.1, 10.34], [8.45, 4.43, 9.29], [10.0, 10.24, 2.11], [5.37, 5.25, 1.08], [6.73, 1.05, 4.1], [7.73, 3.99, 0.91], [3.48, 9.46, 0.36], [5.02, 9.4, 9.1], [5.96, 3.4, 8.74], [3.33, 10.67, 7.61], [7.51, 1.51, 9.72], [10.89, 6.72, 6.89], [10.64, 7.02, 2.24], [2.63, 0.9, 0.05], [10.69, 8.42, 4.78], [0.5, 1.88, 9.79], [7.75, 3.82, 7.1], [8.93, 6.19, 0.19], [4.95, 1.01, 9.47], [6.07, 3.33, 2.8], [1.19, 4.52, 7.65], [9.44, 8.51, 0.3], [10.64, 1.7, 1.52], [8.08, 5.99, 5.55]], "Si": [[6.18, 3.85, 1.29], [5.62, 6.45, 0.0], [10.23, 9.9, 0.54], [2.13, 3.2, 7.69], [6.78, 0.31, 2.59], [0.28, 1.14, 8.37], [8.47, 9.27, 7.23], [2.84, 5.85, 4.3], [6.04, 2.17, 9.77], [8.83, 4.6, 10.85], [0.11, 8.25, 6.32], [9.38, 7.24, 1.34], [2.26, 10.43, 0.87], [3.85, 8.62, 9.97], [4.9, 8.06, 4.66], [6.74, 8.13, 2.27], [8.63, 0.45, 9.24], [7.04, 6.82, 6.55], [7.01, 4.68, 8.49], [3.85, 3.05, 5.11], [8.49, 4.41, 5.82], [6.63, 2.69, 4.16], [2.07, 9.66, 7.93], [1.92, 2.26, 10.44], [0.48, 5.28, 6.41], [9.69, 0.85, 2.51], [0.18, 3.25, 1.42], [4.85, 10.81, 8.27]]}}, "density": {"method": "The volume that VASP's r²SCAN+rVV10 gave after the learned potential's quench.", "known_error": "It was 4% from the measured density (root mean square) in 45 oxide glasses and dense films.", "g_per_cm3": 2.36}, "thermal_conductivity": {"method": "Calculated by the harmonic theory of Allen and Feldman, in r²SCAN+rVV10 without spin, by our plane-wave PAW DFT code. That relaxed the cell's atoms again at its volume, to 0.003 eV/Å, and found its force constants by perturbation theory, at 500 eV and Γ. They were interpolated to 4×4×4 wavevectors, with the long-ranged forces of the Born charges. A mode's diffusivity sums its couplings to the others by the heat flux, and we gave that sum's delta function a Gaussian's standard deviation of 1.4 meV, which is four spacings of the lower half of the modes. The modes have Bose–Einstein statistics, and the structure is frozen at every temperature. Anharmonicity, the long free paths of sound waves, any electrons' heat and a film's interfaces are left out.", "known_error": "It usually reads low, and it failed its check on films. For about 55 bulk oxide glasses at room temperature, it gave a median 0.8 of the measured value, and 0.65 to 1.1 for eight in ten. About a quarter of those were measured as diffusivities, which we multiplied by our own heat capacities. For 19 oxide and nitride films the median was 0.8 too, but that range was 0.5 to 1.6, and it predicted the changes between one laboratory's films no better than assuming none. In–Zn and In–Ga–Zn oxides read 0.45 to 0.75, and no oxide of Hf or Zr could be checked. Other temperatures are nearly unchecked, and the cold values can be much lower still, as Si₃N₄'s was at 100 K.", "at_300_k_w_per_m_k": 0.975, "along_x_y_and_z_at_300_k_w_per_m_k": [0.994, 1.07, 0.861], "by_temperature_w_per_m_k": {"100 K": 0.457, "150 K": 0.656, "200 K": 0.797, "250 K": 0.899, "300 K": 0.975, "400 K": 1.08, "500 K": 1.15, "600 K": 1.19}}, "dielectric_response": {"method": "Perturbation theory in r²SCAN+rVV10 by our DFT code, on a shifted 2×2×2 mesh, with the ions' part from the harmonic modes at Γ. One soft mode can dominate that part in a cell.", "known_error": "These weren't themselves checked against measurements. In 356 oxide cells both constants were a median 2% above those of a method in VASP, whose static constant erred by about 25% against measured oxides. That one was 1.6 to 1.8 times too high for five of nine films with much La or Zr, and only 0.4 to 0.6 of the four highest measured constants, those of Nb₂O₅, SrTa₂O₆, LaLuO₃ and a bismuth borate.", "electronic_dielectric_constant": 2.3, "static_dielectric_constant": 5.32, "mean_born_charges_e": {"Li": 1.05, "O": -1.62, "Si": 3.14}}, "run_times": ["r²SCAN+rVV10 relaxation, perturbation theory with a field and Allen–Feldman sums in our DFT code (102 atoms): 396 s on 16 vCPUs (AMD EPYC)."]}